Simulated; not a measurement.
{"material": "amorphous Ta₇₇Al₂₃ oxide", "nominal_atomic_percent": {"Al": 7.03, "O": 69.42, "Ta": 23.55}, "how_its_cells_were_made": "The learned potential PET-MAD-S 1.6 cooled 6 melts of about 98 atoms (starting temperature 4100 to 4400 K) at 91 to 97 K/ps, with its pressure corrected to DFT's, to 45% of their starting temperature, and then to 300 K in a few ps. VASP, in r²SCAN+rVV10 without spin, then relaxed each glass's atoms and volume at 0 K. Springs kept the hot anions from pairing. So fast a quench leaves more disorder than a real glass has, and the composition may really crystallise or unmix.", "cell": "Number 5 of 6. One cell's values scatter about the glass's.", "atoms_in_the_cell": {"Al": 7, "O": 68, "Ta": 23}, "structure": {"method": "A learned potential's quench, last relaxed in r²SCAN+rVV10 by our DFT code.", "cubic_cell_side_angstrom": 11.339, "positions_angstrom": {"Al": [[8.95, 4.27, 7.14], [0.6, 3.34, 7.39], [0.97, 8.78, 0.4], [1.08, 9.56, 6.23], [9.72, 8.19, 3.02], [6.52, 9.24, 0.72], [5.88, 7.1, 9.87]], "O": [[4.05, 1.26, 1.31], [2.54, 3.4, 0.81], [1.42, 3.48, 8.89], [7.91, 5.71, 7.08], [10.92, 7.02, 3.39], [8.79, 3.19, 5.77], [10.53, 9.67, 2.72], [1.59, 3.48, 5.98], [0.55, 8.38, 7.44], [6.02, 5.36, 9.47], [3.5, 6.98, 3.82], [4.61, 2.24, 3.9], [8.23, 5.53, 10.83], [6.66, 0.83, 0.69], [8.19, 2.49, 11.2], [4.53, 3.53, 7.51], [8.76, 3.54, 8.69], [4.38, 4.5, 2.55], [9.32, 9.57, 8.46], [10.51, 6.86, 8.83], [7.38, 8.83, 6.41], [3.44, 0.34, 9.88], [7.14, 11.18, 9.55], [0.44, 10.62, 9.01], [6.3, 6.19, 2.41], [6.51, 7.51, 0.15], [1.02, 1.74, 10.81], [8.07, 9.99, 0.37], [6.12, 7.3, 4.84], [9.73, 0.75, 1.22], [3.33, 4.68, 9.98], [8.13, 5.57, 4.48], [11.17, 10.73, 6.44], [8.52, 0.35, 6.97], [0.96, 0.63, 2.75], [6.33, 9.2, 2.49], [1.38, 8.72, 4.75], [4.15, 7.28, 9.75], [1.52, 8.25, 10.06], [10.81, 3.86, 11.06], [2.65, 9.99, 6.93], [9.8, 0.9, 4.39], [8.9, 7.52, 1.63], [7.29, 11.04, 4.55], [10.72, 4.68, 7.17], [1.63, 7.99, 1.77], [5.15, 10.08, 0.03], [1.67, 5.38, 3.03], [3.71, 1.22, 6.2], [1.52, 10.43, 0.42], [5.27, 2.37, 10.19], [1.82, 6.18, 7.99], [0.99, 5.99, 5.37], [7.71, 2.44, 3.63], [5.59, 10.55, 7.54], [10.62, 3.76, 3.79], [10.97, 1.91, 7.53], [6.74, 8.35, 9.0], [9.63, 0.61, 9.7], [8.39, 8.36, 4.15], [2.05, 2.85, 3.48], [4.83, 9.88, 4.88], [10.67, 8.76, 11.07], [8.53, 4.62, 1.95], [5.04, 4.62, 5.14], [9.88, 7.19, 6.08], [6.42, 1.96, 6.03], [1.31, 5.71, 10.93]], "Ta": [[1.03, 4.2, 4.32], [1.36, 3.76, 10.72], [4.19, 10.77, 6.38], [10.27, 0.26, 7.86], [6.61, 9.28, 4.28], [10.63, 0.18, 2.79], [9.04, 3.87, 10.47], [1.44, 7.3, 3.48], [10.84, 8.63, 9.23], [8.15, 1.28, 5.23], [8.41, 0.42, 11.19], [8.74, 3.99, 3.73], [7.72, 6.25, 1.19], [1.64, 0.13, 10.28], [4.87, 3.92, 9.27], [2.43, 6.59, 9.68], [5.02, 0.61, 11.21], [3.54, 2.84, 2.36], [4.99, 5.94, 3.79], [7.32, 9.9, 8.21], [0.12, 6.54, 6.96], [4.83, 2.74, 5.69], [8.0, 7.06, 5.8]]}}, "density": {"method": "The volume that VASP's r²SCAN+rVV10 gave after the learned potential's quench.", "known_error": "It was 4% from the measured density (root mean square) in 45 oxide glasses and dense films.", "g_per_cm3": 6.19}, "thermal_conductivity": {"method": "Calculated by the harmonic theory of Allen and Feldman, in r²SCAN+rVV10 without spin, by our plane-wave PAW DFT code. That relaxed the cell's atoms again at its volume, to 0.003 eV/Å, and found its force constants by perturbation theory, at 500 eV and Γ. They were interpolated to 4×4×4 wavevectors, with the long-ranged forces of the Born charges. A mode's diffusivity sums its couplings to the others by the heat flux, and we gave that sum's delta function a Gaussian's standard deviation of 1.1 meV, which is four spacings of the lower half of the modes. The modes have Bose–Einstein statistics, and the structure is frozen at every temperature. Anharmonicity, the long free paths of sound waves, any electrons' heat and a film's interfaces are left out.", "known_error": "It usually reads low, and it failed its check on films. For about 55 bulk oxide glasses at room temperature, it gave a median 0.8 of the measured value, and 0.65 to 1.1 for eight in ten. About a quarter of those were measured as diffusivities, which we multiplied by our own heat capacities. For 19 oxide and nitride films the median was 0.8 too, but that range was 0.5 to 1.6, and it predicted the changes between one laboratory's films no better than assuming none. In–Zn and In–Ga–Zn oxides read 0.45 to 0.75, and no oxide of Hf or Zr could be checked. Other temperatures are nearly unchecked, and the cold values can be much lower still, as Si₃N₄'s was at 100 K.", "at_300_k_w_per_m_k": 0.622, "along_x_y_and_z_at_300_k_w_per_m_k": [0.578, 0.671, 0.618], "by_temperature_w_per_m_k": {"100 K": 0.346, "150 K": 0.455, "200 K": 0.528, "250 K": 0.582, "300 K": 0.622, "400 K": 0.678, "500 K": 0.712, "600 K": 0.734}}, "dielectric_response": {"method": "Perturbation theory in r²SCAN+rVV10 by our DFT code, on a shifted 2×2×2 mesh, with the ions' part from the harmonic modes at Γ. One soft mode can dominate that part in a cell.", "known_error": "These weren't themselves checked against measurements. In 356 oxide cells both constants were a median 2% above those of a method in VASP, whose static constant erred by about 25% against measured oxides. That one was 1.6 to 1.8 times too high for five of nine films with much La or Zr, and only 0.4 to 0.6 of the four highest measured constants, those of Nb₂O₅, SrTa₂O₆, LaLuO₃ and a bismuth borate.", "electronic_dielectric_constant": 3.58, "static_dielectric_constant": 13.0, "mean_born_charges_e": {"Al": 3.31, "O": -2.25, "Ta": 5.63}}, "run_times": ["r²SCAN+rVV10 relaxation, perturbation theory with a field and Allen–Feldman sums in our DFT code (98 atoms): 548 s on 16 vCPUs (AMD EPYC)."]}